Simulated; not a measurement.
{"formula": "Ba2CaO3", "space_group": "P-3m1", "property": "dielectric response", "method": {"name": "r²SCAN perturbation theory, at 0 K", "program": "dft", "known_error": "In our tests against measurements, in r²SCAN, electronic permittivities of main-group and closed-shell compounds were typically 4% too high (65 crystals), and static ones from 20 to 40 were 16% off (20, mostly measured at room temperature)."}, "notes": ["The indices and the reflectance, at normal incidence, hold well below the gap and above the vibrations, and the polarisability is by Clausius and Mossotti's relation. A single permittivity is a mean over directions, and the single index and the reflectance follow from the mean electronic permittivity. The principal indices are listed lowest first, and the birefringence is their spread.", "Tensors have x along a and y in the plane of a and b, and a Born tensor is that of the atom at its site's listed position, with a row for each direction of the field. An element's sites are numbered in the structure's order.", "The listed frequencies are harmonic, at Γ and transverse, with each degenerate set given once. Stability away from Γ wasn't calculated.", "The remaining notes are on the crystal's structure and ground state.", "The gap in r²SCAN is typically 20 to 30% too narrow, by our tests."], "values": {"static_permittivity": 35.3, "electronic_permittivity": 3.87, "ionic_permittivity": 31.5, "refractive_index": 1.97, "principal_refractive_indices": [1.965, 1.965, 1.967], "birefringence": 0.002, "reflectance_below_the_gap": 0.106, "electronic_polarisability_Å3_per_formula_unit": 13.0, "static_permittivity_tensor": [[36.2, 0, 0], [0, 36.2, 0], [0, 0, 33.6]], "electronic_permittivity_tensor": [[3.86, 0, 0], [0, 3.86, 0], [0, 0, 3.87]], "born_charges_e": [{"site": "Ba", "mean": 2.73, "tensor": [[2.69, 0, 0], [0, 2.69, 0], [0, 0, 2.79]]}, {"site": "Ca", "mean": 2.39, "tensor": [[2.38, 0, 0], [0, 2.38, 0], [0, 0, 2.43]]}, {"site": "O1", "mean": -2.72, "tensor": [[-2.69, 0, 0], [0, -2.69, 0], [0, 0, -2.8]]}, {"site": "O2", "mean": -2.56, "tensor": [[-2.54, 0, 0], [0, -2.54, 0], [0, 0, -2.61]]}], "infrared_active_frequencies_cm-1": [95, 145, 146, 212, 241, 445], "permittivity_that_each_adds": [1.2, 20.2, 9.26, 0.15, 0.63, 0.0], "other_optical_frequencies_cm-1": [60, 149, 225, 421], "highest_polar_longitudinal_frequency_cm-1": 464}, "structure": {"cell": {"a": 3.728, "c": 9.281}, "sites": [["Ba", "2d", "1/3", "2/3", 0.3205], ["Ca", "1a", 0, 0, 0], ["O", "1b", 0, 0, 0.5], ["O", "2d", "1/3", "2/3", 0.8585]], "relaxed_in": "r²SCAN", "starting_structure": "a calculated one from the Open Quantum Materials Database"}, "ground_state": {"method": "r²SCAN", "program": "dft", "energy_above_hull_meV_per_atom": 89, "magnetic_order": "none"}, "notes_on_the_results": {"notes": ["Of the 31.5 that the ions add to the mean permittivity, 20.2 comes from the vibration at 145 cm⁻¹ (kinetic energy 78% O and 18% Ca) and 9.26 from that at 146 cm⁻¹ (83% O and 16% Ba). The lowest vibration that adds 0.1 or more is at 95 cm⁻¹ (69% Ca, 20% Ba and 11% O), and adds 1.20. The polar vibrations' mean frequency, weighted by what each adds and taken over inverse squares, is 143 cm⁻¹.", "The lowest optical vibration's kinetic energy is 99% Ba, and the highest one's 87% O and 12% Ca.", "The structure's symmetry forbids piezoelectricity."]}, "run_times": {"this_property": ["r²SCAN DFPT Γ-point phonons, permittivity and Born charges with their ground state (6 atoms, 144 k-points, further k-points of its own for the field's response): 29 s on 4 vCPUs (Intel Xeon 6975P-C)."]}}